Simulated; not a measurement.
{"formula": "LiMn2P3O10", "space_group": "P2_1/m", "property": "magnetic ground state among collinear orders", "method": {"name": "r²SCAN+U (U = 1.7 eV on Mn)", "program": "dft", "known_error": "On oxides and halides with a U in our tests, it told rightly whether a magnet has a net moment or is an antiferromagnet in 158 of 184, missed measured ordered moments by 0.3 μB on average, and gave an order to 10 of 11 that really have none. Its competing phases and elements may have used any of our builds. Put on one zero, their energies agreed within 0.13 meV per atom in nine of ten, but about one magnetic run in fifty ended in another state."}, "notes": ["The moments are spins alone, and a site's is that within a sphere whose radius is about 0.4 of its atom's shortest bond.", "A label such as O6 counts that element's sites, in the structure's order.", "In our tests on oxides of divalent Mn or Ni, the gap in r²SCAN with a U was mostly too narrow, by up to 1.8 eV."], "caution": "Some of these results are doubtful; see the notes after them.", "values": {"magnetic_order": "antiferromagnetic", "kind_of_order_is_decided_in_this_method": true, "net_moment_μB_per_formula_unit": 0.0, "site_moments_μB": {"Mn": [4.25, -4.25], "O6": [0.03, -0.03]}, "list_of_orders": [{"order": "spins opposed in all of the Mn–Mn pairs at 3.23 Å, none at 3.33 Å, none at 4.65 Å and all at 6.14 Å", "energy_meV_per_magnetic_atom": -5.5}, {"order": "the ground state's order (spins opposed in all of the Mn–Mn pairs at 3.23 Å, none at 3.33 Å, none at 4.65 Å and none at 6.14 Å)", "energy_meV_per_magnetic_atom": -5.5}, {"order": "spins opposed in all of the Mn–Mn pairs at 3.23 Å, all at 3.33 Å, none at 4.65 Å and all at 6.14 Å", "energy_meV_per_magnetic_atom": -4.4}, {"order": "spins opposed in all of the Mn–Mn pairs at 3.23 Å, all at 3.33 Å, none at 4.65 Å and none at 6.14 Å", "energy_meV_per_magnetic_atom": -4.4}, {"order": "parallel spins", "energy_meV_per_magnetic_atom": 0}]}, "structure": {"cell": {"a": 4.645, "b": 8.702, "c": 9.149, "beta": 97.39}, "sites": [["Li", "2a", 0, 0, 0], ["Mn", "4f", 0.0346, 0.0642, 0.3318], ["P", "2e", 0.3315, 0.25, 0.8247], ["P", "2e", 0.4579, 0.25, 0.1378], ["P", "2e", 0.598, 0.25, 0.5365], ["O", "2e", 0.3002, 0.25, 0.4466], ["O", "2e", 0.5562, 0.25, 0.9721], ["O", "2e", 0.554, 0.25, 0.709], ["O", "2e", 0.7493, 0.25, 0.2345], ["O", "4f", 0.1595, 0.1038, 0.8186], ["O", "4f", 0.231, 0.6039, 0.4829], ["O", "4f", 0.2825, 0.1044, 0.1495]], "relaxed_in": "r²SCAN+U (U = 1.7 eV on Mn)", "starting_structure": "a calculated one from the Materials Project"}, "ground_state": {"method": "r²SCAN+U", "program": "dft", "energy_above_hull_meV_per_atom": 0}, "notes_on_the_results": {"notes": ["By their coarse meshes of k-points, the list's energies can be several meV off.", "Spins are opposed in all of the Mn–Mn pairs at 3.23 Å and in none at 3.33 Å. The spins form (010) layers 1.1 to 3.2 Å apart, two up and two down.", "This is the lowest state found from 17 collinear starts. The list's distances and energies, per Mn, are from rougher runs with fewer k-points, on the structure relaxed from parallel spins. With the full k-points, and relaxed only where that promised a gain, this state lies 5.5 meV per Mn below parallel spins. Relaxing this order promised next to no gain, so its structure is the one to which the parallel start relaxed. The list leaves out further states, from −4.0 up."]}}